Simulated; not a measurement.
{"formula": "KCrP2S7", "space_group": "C2", "property": "surface energy and band edges", "of": {"face": "(1 0 -1)", "termination": "S (out of KCrS3), with P at 2.01 Å, S at 2.28 Å, S at 2.37 Å, KCrS2 (out of KCrS3) at 2.70 Å and S at 3.01 Å beneath it as cut"}, "method": {"name": "r²SCAN on a slab", "program": "dft"}, "notes": ["The cut isn't flat, but goes round some atoms.", "The cut breaks 8.2 K–S (3.45 to 3.62 Å) and 4.1 Cr–S (2.41 to 2.43 Å) bonds per nm², for the two new faces together.", "The slab is bare and stoichiometric. A learned potential (PET-OMat) chose its cut and starting positions, from which r²SCAN relaxed it, with its middle held.", "The remaining notes are on the crystal's structure and ground state.", "r²SCAN can choose the wrong magnetic order, or give one to a crystal that really has none."], "caution": "Some of these results are doubtful; see the notes after them.", "structure": {"cell": {"a": 8.581, "b": 9.698, "c": 6.406, "beta": 97.12}, "sites": [["K", "2a", 0, 0, 0], ["Cr", "2b", 0, 0.3949, 0.5], ["P", "4c", 0.2028, 0.7406, 0.5777], ["S", "2b", 0, 0.8685, 0.5], ["S", "4c", 0.1476, 0.5666, 0.7236], ["S", "4c", 0.1629, 0.3664, 0.2215], ["S", "4c", 0.1794, 0.2249, 0.6754]], "relaxed_in": "r²SCAN", "starting_structure": "a measured one from the Crystallography Open Database", "slab": {"atoms": 66, "thickness_A": 16.3, "surface_cell": {"a": 9.7, "b": 10.05, "gamma": 90.0}}}, "values": {"surface_energy_J_per_m2": null, "ionisation_energy_eV": null, "electron_affinity_eV": null}, "ground_state": {"method": "r²SCAN", "program": "dft", "energy_above_hull_meV_per_atom": 0, "magnetic_order": "antiferromagnetic"}, "notes_on_the_results": {"notes": ["More than 3.5 Å below the face, neighbouring atoms move 0.8 Å against each other as the slab relaxes, so it may no longer be a piece of this crystal. So its figures are unreliable, and none is given as a value.", "The remaining notes are on the crystal's structure and ground state.", "Without a U, the gap in r²SCAN of a compound with moments on an open d shell can be several times too narrow."], "on_the_method": {"known_error": "None applies, since it gives no value."}}, "run_times": {"this_property": ["The learned potential PET-OMat, first guess at the structure, which DFT may not use (22 atoms): 9 s on 4 vCPUs (AMD EPYC).", "The learned potential PET-OMat, screening and relaxations of candidate slabs, 3 runs (at most 96 atoms): from 2.0 min (1 face) to 9.1 min (14 faces) on 16 vCPUs, summing to 14 min.", "r²SCAN relaxation in a fixed cell, 8 runs (spin-polarised, cell with vacuum): from 43 s (44 atoms, 4 k-points, 5 steps) to 98 s (66 atoms, 6 k-points, 7 steps) on 16 vCPUs (AMD EPYC), summing to 10 min.", "r²SCAN single point, 13 runs (spin-polarised): from 10 s (22 atoms, 36 k-points) to 82 s (66 atoms, 12 k-points, cell with vacuum) on 16 vCPUs (AMD EPYC), summing to 9.1 min.", "r²SCAN single point with band energies, 4 runs (66 atoms, spin-polarised, cell with vacuum): from 2.6 min (12 k-points, bands at 17 k-points) to 3.4 min (6 k-points, bands at 14 k-points) on 16 vCPUs (AMD EPYC), summing to 12 min.", "r²SCAN single point with band energies (22 atoms, 16 k-points, bands at 1 k-point, spin-polarised): 20 s on 4 vCPUs (AMD EPYC).", "HSE06 single point with band energies (22 atoms, 16 k-points, bands at 1 k-point, spin-polarised): 28 s on 32 vCPUs (AMD EPYC).", "HSE06 single point, 2 runs (44 atoms, 4 k-points, spin-polarised, cell with vacuum): 2.8 to 3.0 min each on 16 vCPUs (AMD EPYC).", "Together these used 14 vCPU-hours.", "These runs were for 4 cuts of its faces together."]}}